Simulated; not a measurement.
{"stack_from_the_bottom_up": "Mo(110) | 4 atomic planes of Ti(0001) | Cu(111)", "subject": "The electrical resistance and the adhesion of a thin crystalline layer between two conductors, as at the floor of a via in a chip's wiring.", "series": ["Mo(110) | 4 atomic planes of Ti(0001) | another conductor (what changes is that conductor, and with it the match of the lattices)", "Cu(111) | 4 atomic planes of Ti(0001) | another conductor (what changes is that conductor, and with it the match of the lattices)", "Liners between Mo(110) and Cu(111) (what changes is the liner, which is one sheet, a film of about 1 nm, or a few such films)"], "method": {"structure": "Plane-wave PAW r²SCAN in our DFT code, at 0 K, with a smooth cutoff centred on 450 eV and no spin–orbit coupling. The slab has 146 atoms and 68 Å², with vacuum beyond it and a dipole correction. Its crystals share one plane lattice, at which each bulk was relaxed along the normal. Each lead's outer planes keep that bulk's spacing, and the upper ones move as one block. The rest was relaxed with 12 k-points in the plane and 0.2 eV of Gaussian smearing, without spin.", "search": "The learned potentials PET-MAD-XS and PET-MAD proposed forms, in 450 relaxations and short anneals. Those varied each crystal's translation and twin, and the number of each lead's atoms at its face (by whole formula units), which come from or go to its bulk. 2 of 2 independent searches ended within 0.01 J/m² of PET-MAD's lowest. r²SCAN relaxed 8 forms, and the lowest that kept both leads' crystals whole is given. The faces, their terminations and orientation, and the repeat were chosen, and not searched. The interfaces were kept sharp, so mixing and reaction weren't tried.", "resistance": "Landauer transmission at zero bias between two semi-infinite perfect crystals, from plane-wave PAW DFT in our DFT code, in r²SCAN, PBEsol and LAK (the meta-GGA of Lebeda, Aschebrock and Kümmel), all on one structure. The junction's potential comes from a slab of 256 atoms, with about 15 Å or more of each crystal, k-points that span 38 Å or more, a Gaussian smearing of 0.1 eV and no search for lower electronic states. Each crystal's potential comes from a bulk run of its own. The plane waves fade out smoothly around 450 eV in r²SCAN, 360 eV in PBEsol and 570 eV in LAK. The conductance per area, G, is averaged over the electrons' energies at 300 K, with the atoms at rest, and is summed over 74 inequivalent k-points in r²SCAN, on a fixed mesh of 18×8. With G₁ and G₂ the perfect crystals' ballistic conductances, the specific resistance is 1/G − (1/G₁ + 1/G₂)/2, a formula that takes the arriving electrons' directions to be randomised. 1 fΩ m² is 10⁻¹⁵ Ω m².", "adhesion": "The work of adhesion parts two materials. A bare lead is left with a perfect, pure face, for which any atoms come from or go to its bulk, and a film stays on its other side. Each half keeps the stack's plane lattice, and was shaken and relaxed by r²SCAN, with no search for reconstructions. The energies are single points with 28 k-points and 0.15 eV of smearing, extrapolated to none, each with a search for lower electronic states, which tries other magnetic orders in r²SCAN only. PBEsol and RPBE use r²SCAN's structures, scaled evenly to their own mean volume of the two leads."}, "checks_and_errors": {"resistance": "This method missed its lab check. On sharp joins of 27 pairs of elemental metals, the main method differed from the resistances measured in cold, mostly sputtered multilayers by a factor of 1.8 on average, with 16 too high, and several off by over threefold. A magnet counted by a quarter of the sum of its two spins' resistances. Without the 4 pairs that mix most in those samples the mean factor was 1.6. Where two pairs' measurements differ by over 75%, it ordered them rightly 83% of the time. Through a layer of h-BN it was many orders of magnitude under the one measurement, whose transferred sheet may not have been in clean contact. We found no usable measurement for a conducting liner, a residue or a compound's join. As a second code, SIESTA with TBtrans repeated 88 of our smaller junctions in PBEsol, on the same structures and by the same formula. Of those, 53 had a liner or residue, and 81 were drawn at random. It gave no result on 2 more. It hadn't finished 2 more. Our DFT code's whole resistance differed from SIESTA's by a median 1.9%, and by at most 17%.", "adhesion": "Works of adhesion missed our lab check, on 12 similar pairs, nearly all with Cu. Clean cells at 0 K differed from the measurements, most of which were made hot, by 99% of their size on average (10 too high).", "our_tests_of_these_stacks": "In 12 stacks, longer leads with refined k-points moved the resistance by under 4%, but by 9% through graphene. In eight, denser k-points moved the work by under 1%. Relaxing 4 Å more of each lead moved the work by up to 3%, and the resistance by up to 4% in six joins and by 5, 9 and 21% through three crystalline films. In 11 such stacks drawn at random, a search of twice the effort from another seed found a form over 0.01 J/m² lower once, by 0.08 J/m². The match matters more: Mo(001) | TiN(001) | Mo(001) had about three times the resistance and twice the adhesion with Mo[100] along TiN[110], atom for atom, as with their cube axes aligned, at 8:9 cells.", "limits": "The film has no vacancies or grain boundaries, and its atoms are at rest, so it lacks a real film's own resistivity, and its resistance needn't rise with its thickness. A real liner is often amorphous, off its formula or oxidised. A small repeat has no widely spaced misfit dislocations, and fixes the crystals' orientation and strain."}, "layers_in_r²SCAN": {"lower Mo": {"crystal": "bcc", "surface_cells": 10, "principal_strains_in_the_plane_percent": [-0.9, -1.9], "strain_along_the_normal_percent": 1.2}, "Ti": {"crystal": "hcp", "surface_cells": 9, "principal_strains_in_the_plane_percent": [1.4, 0.3], "height_from_its_lowest_atom_to_its_highest_A": 6.95, "mean_and_largest_distance_of_an_atom_from_its_crystal's_site_A": [0.09, 0.27], "least_angle_between_its_closest_rows_and_those_of_the_crystal_below_deg": 0}, "upper Cu": {"crystal": "fcc", "surface_cells": 12, "principal_strains_in_the_plane_percent": [1.9, 0.9], "strain_along_the_normal_percent": -1.0, "least_angle_between_its_closest_rows_and_those_of_the_crystal_below_deg": 29}, "atoms_added_to_the_lower_and_the_upper_lead's_perfect_face": [0, 0]}, "resistance": {"by_method": {"r²SCAN": {"specific_resistance_fOhm_m2": 5.03, "conductance_per_fOhm_m2": 0.1695, "perfect_crystal's_ballistic_conductance_per_fOhm_m2": {"lower Mo": 1.18, "upper Cu": 1.12}, "percent_of_channels_reflected": {"lower Mo": 85.6, "upper Cu": 84.8}, "percent_that_must_reflect_for_want_of_a_channel_at_the_same_wavevector_of_this_cell": {"lower Mo": 11.0, "upper Cu": 6.0}, "change_in_the_resistance_on_every_other_k_point_percent": -0.3}, "PBEsol": {"specific_resistance_fOhm_m2": 4.38, "conductance_per_fOhm_m2": 0.1911, "perfect_crystal's_ballistic_conductance_per_fOhm_m2": {"lower Mo": 1.22, "upper Cu": 1.11}, "percent_of_channels_reflected": {"lower Mo": 84.4, "upper Cu": 82.8}, "percent_that_must_reflect_for_want_of_a_channel_at_the_same_wavevector_of_this_cell": {"lower Mo": 13.0, "upper Cu": 4.0}, "change_in_the_resistance_on_every_other_k_point_percent": 0.1}, "LAK": {"specific_resistance_fOhm_m2": 5.79, "conductance_per_fOhm_m2": 0.1496, "perfect_crystal's_ballistic_conductance_per_fOhm_m2": {"lower Mo": 1.13, "upper Cu": 1.11}, "percent_of_channels_reflected": {"lower Mo": 86.8, "upper Cu": 86.6}, "percent_that_must_reflect_for_want_of_a_channel_at_the_same_wavevector_of_this_cell": {"lower Mo": 9.0, "upper Cu": 8.0}, "change_in_the_resistance_on_every_other_k_point_percent": -0.7}}, "range_across_methods_as_percent_of_their_mean": 28.0, "what_it_adds_to_a_via_of_10_by_10_nm_in_r²SCAN_ohm": 50.3}, "adhesion": {"lower Mo | Ti": {"work_of_adhesion_J_m2": {"r²SCAN": 4.76, "PBEsol": 5.09, "RPBE": 4.2}, "work_functions_of_the_parted_faces_in_r²SCAN_eV": {"lower half": 4.63, "upper half": 3.96}}, "Ti | upper Cu": {"work_of_adhesion_J_m2": {"r²SCAN": 3.32, "PBEsol": 3.61, "RPBE": 2.72}, "work_functions_of_the_parted_faces_in_r²SCAN_eV": {"lower half": 3.99, "upper half": 4.78}}}, "other_low_forms": [{"r²SCAN_energy_over_the_given_form_J_m2": 0.005, "r²SCAN_specific_resistance_fOhm_m2": 5.02}], "with_copper_for_comparison": {"Cu(111) | 4 atomic planes of Ti(0001) | Cu(111)": {"specific_resistance_fOhm_m2": {"r²SCAN": 4.98, "PBEsol": 4.11, "LAK": 5.56}, "work_of_adhesion_J_m2": {"r²SCAN": 3.36, "PBEsol": 3.64, "RPBE": 2.73}}}, "bonds_and_charges_in_r²SCAN": {"lower Mo | Ti": {"spacing_of_the_two_first_layers_A": 2.29, "their_ranges_of_heights_A": [0.1, 0.11], "pairs_of_the_two_materials": {"Mo-Ti": {"shortest_A": 2.66, "within_3.48_A": {"per_nm2": 48.3, "mean_A": 2.95}}}, "atoms_at_the_interface": {"lower Mo": {"Mo": {"atoms": 10}}, "Ti": {"Ti": {"atoms": 9}}}}, "Ti | upper Cu": {"spacing_of_the_two_first_layers_A": 2.25, "their_ranges_of_heights_A": [0.05, 0.1], "pairs_of_the_two_materials": {"Ti-Cu": {"shortest_A": 2.48, "within_3.32_A": {"per_nm2": 52.7, "mean_A": 2.87}}}, "atoms_at_the_interface": {"Ti": {"Ti": {"atoms": 9}}, "upper Cu": {"Cu": {"atoms": 12}}}}, "the leads' deeper relaxed planes": {"lower Mo": {"Mo": {"atoms": 20}}, "upper Cu": {"Cu": {"atoms": 24}}}}, "notes": ["r²SCAN found moments of up to 1.4 μB in the upper half of cut 1 and 1.4 μB in the lower half of cut 2, counting the slab's far faces.", "PBEsol found moments of up to 0.5 μB in the upper half of cut 1 and 0.5 μB in the lower half of cut 2, counting the slab's far faces.", "RPBE found moments of up to 1.1 μB in the upper half of cut 1 and 1.1 μB in the lower half of cut 2, counting the slab's far faces."], "structure": {"about": "The relaxed slab. Its first 20 atoms and its next 24 are perfect crystal, which the lower and the upper lead continue.", "cell_A": [[5.1408, 0.0, 0.0], [-2.4517, 13.2864, 0.0], [0.0, 0.0, 42.0]], "atoms_A": [["Mo", -1.961, 10.629, 8.756], ["Mo", 0.364, 11.958, 8.756], ["Mo", 0.0, 0.0, 8.756], ["Mo", 2.325, 1.329, 8.756], ["Mo", -0.49, 2.657, 8.756], ["Mo", 1.835, 3.986, 8.756], ["Mo", -0.981, 5.315, 8.756], ["Mo", 1.345, 6.643, 8.756], ["Mo", -1.471, 7.972, 8.756], ["Mo", 0.854, 9.3, 8.756], ["Mo", -0.554, 9.965, 6.5], ["Mo", 1.772, 11.293, 6.5], ["Mo", -1.044, 12.622, 6.5], ["Mo", 3.733, 0.664, 6.5], ["Mo", 0.917, 1.993, 6.5], ["Mo", 3.243, 3.322, 6.5], ["Mo", 0.427, 4.65, 6.5], ["Mo", 2.752, 5.979, 6.5], ["Mo", -0.063, 7.308, 6.5], ["Mo", 2.262, 8.636, 6.5], ["Cu", 3.716, 5.054, 33.078], ["Cu", 1.145, 5.054, 33.078], ["Cu", -0.12, 7.269, 33.078], ["Cu", 2.45, 7.269, 33.078], ["Cu", 1.185, 9.483, 33.078], ["Cu", -1.385, 9.483, 33.078], ["Cu", 2.49, 11.697, 33.078], ["Cu", -0.08, 11.697, 33.078], ["Cu", 1.106, 0.625, 33.078], ["Cu", 3.676, 0.625, 33.078], ["Cu", 2.411, 2.84, 33.078], ["Cu", -0.16, 2.84, 33.078], ["Cu", -0.143, 5.787, 35.121], ["Cu", 2.427, 5.787, 35.121], ["Cu", 1.162, 8.001, 35.121], ["Cu", -1.409, 8.001, 35.121], ["Cu", 2.467, 10.216, 35.121], ["Cu", -0.104, 10.216, 35.121], ["Cu", -1.369, 12.43, 35.121], ["Cu", 1.201, 12.43, 35.121], ["Cu", 2.388, 1.358, 35.121], ["Cu", -0.183, 1.358, 35.121], ["Cu", 3.693, 3.572, 35.121], ["Cu", 1.122, 3.572, 35.121], ["Mo", -0.995, 12.622, 15.471], ["Mo", 3.735, 0.666, 15.495], ["Mo", 0.87, 1.997, 15.488], ["Mo", 3.157, 3.336, 15.474], ["Mo", 0.341, 4.646, 15.525], ["Mo", 2.703, 5.979, 15.552], ["Mo", -0.06, 7.318, 15.554], ["Mo", 2.316, 8.654, 15.544], ["Mo", -0.467, 9.981, 15.511], ["Mo", 1.854, 11.285, 15.457], ["Mo", 0.38, 11.971, 13.239], ["Mo", 0.009, 0.009, 13.214], ["Mo", 2.318, 1.329, 13.214], ["Mo", 4.635, 2.652, 13.245], ["Mo", 1.823, 3.985, 13.273], ["Mo", -0.985, 5.319, 13.291], ["Mo", 1.343, 6.645, 13.302], ["Mo", -1.466, 7.971, 13.299], ["Mo", 0.862, 9.298, 13.281], ["Mo", -1.947, 10.633, 13.259], ["Mo", 1.776, 11.284, 11.005], ["Mo", -1.043, 12.616, 10.998], ["Mo", 3.733, 0.667, 10.998], ["Mo", 0.918, 2.004, 11.0], ["Mo", 3.241, 3.334, 11.008], ["Mo", 0.422, 4.658, 11.018], ["Mo", 2.748, 5.982, 11.024], ["Mo", -0.063, 7.306, 11.023], ["Mo", 2.268, 8.631, 11.022], ["Mo", -0.546, 9.958, 11.015], ["Ti", -1.394, 8.04, 17.815], ["Ti", 1.081, 9.474, 17.827], ["Ti", -1.557, 10.909, 17.759], ["Ti", 1.052, 12.39, 17.744], ["Ti", 1.124, 0.664, 17.85], ["Ti", 3.917, 2.243, 17.783], ["Ti", 1.405, 3.719, 17.788], ["Ti", 3.931, 5.175, 17.833], ["Ti", 1.278, 6.609, 17.817], ["Ti", 0.322, 7.992, 20.119], ["Ti", 2.934, 9.499, 20.096], ["Ti", 0.302, 11.029, 20.053], ["Ti", -2.222, 12.418, 20.044], ["Ti", 2.978, 0.703, 20.045], ["Ti", 0.368, 2.232, 20.092], ["Ti", 2.952, 3.614, 20.109], ["Ti", 0.428, 5.1, 20.115], ["Ti", 2.916, 6.585, 20.128], ["Ti", -1.344, 8.023, 22.494], ["Ti", 1.235, 9.51, 22.404], ["Ti", -1.316, 10.975, 22.472], ["Ti", 1.276, 12.456, 22.447], ["Ti", 1.191, 0.643, 22.366], ["Ti", 3.774, 2.11, 22.472], ["Ti", 1.219, 3.604, 22.486], ["Ti", 3.806, 5.073, 22.424], ["Ti", 1.233, 6.547, 22.504], ["Ti", 0.4, 8.098, 24.679], ["Ti", 2.893, 9.523, 24.673], ["Ti", 0.43, 10.959, 24.664], ["Ti", -2.135, 12.531, 24.648], ["Ti", 2.818, 0.653, 24.657], ["Ti", 0.362, 2.088, 24.665], ["Ti", 2.946, 3.655, 24.678], ["Ti", 0.3, 5.082, 24.692], ["Ti", 2.97, 6.518, 24.693], ["Cu", -0.182, 2.968, 26.939], ["Cu", 2.372, 2.758, 26.934], ["Cu", 1.317, 5.079, 26.959], ["Cu", 3.758, 5.077, 26.878], ["Cu", 2.427, 7.403, 26.953], ["Cu", -0.154, 7.186, 26.938], ["Cu", -1.216, 9.504, 26.942], ["Cu", 1.226, 9.513, 26.866], ["Cu", -0.101, 11.826, 26.939], ["Cu", 2.46, 11.62, 26.919], ["Cu", 3.843, 0.651, 26.933], ["Cu", 1.148, 0.647, 26.857], ["Cu", 1.161, 3.595, 29.002], ["Cu", 3.702, 3.601, 28.997], ["Cu", 2.492, 5.834, 29.008], ["Cu", -0.097, 5.785, 29.002], ["Cu", -1.368, 8.028, 29.003], ["Cu", 1.17, 8.036, 29.0], ["Cu", -0.041, 10.263, 28.999], ["Cu", 2.513, 10.217, 28.991], ["Cu", 1.244, 12.455, 28.993], ["Cu", -1.359, 12.461, 28.991], ["Cu", -0.121, 1.401, 28.994], ["Cu", 2.434, 1.353, 28.992], ["Cu", 2.436, 4.33, 31.045], ["Cu", -0.135, 4.319, 31.043], ["Cu", 3.752, 6.544, 31.047], ["Cu", 1.175, 6.54, 31.039], ["Cu", -0.095, 8.762, 31.045], ["Cu", 2.476, 8.751, 31.042], ["Cu", 1.221, 10.973, 31.043], ["Cu", -1.357, 10.969, 31.035], ["Cu", 2.515, 13.188, 31.041], ["Cu", -0.055, 13.177, 31.039], ["Cu", 1.141, 2.112, 31.043], ["Cu", 3.705, 2.108, 31.035]]}, "run_times": ["r²SCAN relaxation of a bulk crystal, in our DFT code, 3 runs (1 to 2 atoms): 4 to 5 s each on 8 vCPUs (AMD EPYC).", "r²SCAN relaxation of the bulk crystals on their common plane lattice, in our DFT code (1 atoms): 68 s on 16 vCPUs (Intel Xeon 6975P-C).", "search for the stack's forms with the learned potentials PET-MAD-XS and PET-MAD, 2 runs (146 atoms): 710 to 1,148 s each on 16 vCPUs (AMD EPYC).", "r²SCAN relaxation of the stack, in our DFT code, 8 runs (143 to 146 atoms): 474 to 1,662 s each on 32 vCPUs (AMD EPYC, AMD EPYC 9755, Intel Xeon).", "r²SCAN single point of a strained bulk crystal, in our DFT code (1 atoms): 118 s on 16 vCPUs (Intel Xeon Platinum 8124M).", "r²SCAN single point, in our DFT code, 4 runs (86 to 146 atoms): 2,375 to 6,569 s each on 32 vCPUs (AMD EPYC, AMD EPYC 9755).", "r²SCAN relaxation of one of the parted halves, in our DFT code, 4 runs (50 to 96 atoms): 69 to 598 s each on 16 vCPUs (AMD EPYC, Intel Xeon).", "r²SCAN single point, in our DFT code, 2 runs (50 to 60 atoms): 770 to 3,972 s each on 16 vCPUs (Intel Xeon).", "PBEsol relaxation of a bulk crystal, in our DFT code, 2 runs (1 atoms): 5 to 6 s each on 8 vCPUs (AMD EPYC).", "PBEsol single point, in our DFT code, 2 runs (50 to 60 atoms): 293 to 1,003 s each on 16 vCPUs (Intel Xeon).", "RPBE relaxation of a bulk crystal, in our DFT code, 2 runs (1 atoms): 5 to 6 s each on 8 vCPUs (AMD EPYC).", "RPBE single point, in our DFT code, 2 runs (50 to 60 atoms): 327 to 593 s each on 16 vCPUs (AMD EPYC, Intel Xeon).", "r²SCAN single point, in our DFT code, in which at least one calculation stopped for want of memory, 2 runs: 466 to 2,001 s each on 16 vCPUs (AMD EPYC, Intel Xeon).", "r²SCAN relaxation of one of the parted halves, in our DFT code, 2 runs (86 to 96 atoms): 28 to 38 s each on one H100.", "r²SCAN single point, in our DFT code, 2 runs (86 to 96 atoms): 90 to 165 s each on one H100.", "PBEsol single point, in our DFT code, 2 runs (96 to 146 atoms): 1,338 to 4,058 s each on 32 vCPUs (Intel Xeon).", "RPBE single point, in our DFT code, 2 runs (96 to 146 atoms): 556 to 1,582 s each on 32 vCPUs (Intel Xeon).", "PBEsol single point, in our DFT code (86 atoms): 43 s on one H100.", "RPBE single point, in our DFT code (86 atoms): 28 s on one H100.", "r²SCAN transmission in our DFT code, 2 runs (256 atoms): 2,019 to 3,016 s each on 32 vCPUs (AMD EPYC, Intel Xeon).", "PBEsol transmission in our DFT code (256 atoms): 5,268 s on 32 vCPUs (AMD EPYC).", "LAK transmission in our DFT code, in which at least one calculation stopped for want of memory (256 atoms): 655 s on 32 vCPUs (AMD EPYC).", "LAK transmission in our DFT code (256 atoms): 2,291 s on 32 vCPUs (AMD EPYC)."]}